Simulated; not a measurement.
{"formula": "Ni4Cu3Ga2", "space_group": "P-3m1", "property": "orbital make-up of the electronic states", "method": {"name": "r²SCAN, with Löwdin's projections of the states", "program": "our DFT code", "known_error": "In our tests on 61 crystals, our DFT code and VASP agreed within 0.05 eV on a centre and 1 point on a share nine times in ten, but another choice of orbitals often changes a share by 10 to 60% of itself, and typically moves a centre by 0.1 eV, or by 0.3 for an early metal's d and 0.7 for a metal's p."}, "notes": ["Our DFT code projects the states on free atoms' orbitals, made orthogonal by Löwdin's method, and our own script averages over energy, so counts and shares are approximate.", "A shell's centre is the mean energy of the middle 80% of its filled states, over all its element's atoms, and its marks are the means around their 10% and 90% points. Its count includes its share of the bonds, so a formally empty shell has one too.", "Energies are from the Fermi level, and states are counted down to −12 eV, or −17 for Ga 4s and Ga 4p. A shell may have gaps between its marks, so its centre is a mean and needn't be a level. Weight in a distant band can pull a mark far out, and the centre too.", "Densities of states are of both spins, and are converged to about 5%, except beside narrow peaks and in dips. Those at the Fermi level are averaged over about 0.1 eV, so beside a steep edge they take in its tail.", "The rest of the states lies in shells that aren't named, such as most elements' outer s, or in no orbital, as between the atoms. Most metals' empty p shells aren't projected on, so their neighbours' counts and shares take in part of that weight."], "structure": {"cell": {"a": 3.986, "c": 7.43}, "sites": [["Ni", "2c", 0, 0, 0.3277], ["Ni", "2d", "1/3", "2/3", 0.1105], ["Cu", "1a", 0, 0, 0], ["Cu", "2d", "1/3", "2/3", 0.4487], ["Ga", "2d", "1/3", "2/3", 0.7804]], "relaxed_in": "r²SCAN", "starting_structure": "a calculated one from the Alexandria database"}, "values": {"filled_shells": {"Ni 3d": {"electrons_per_atom": 8.9, "centre_eV": -1.82, "lower_mark_eV": -3.8, "upper_mark_eV": -0.7}, "Cu 3d": {"electrons_per_atom": 9.7, "centre_eV": -3.14, "lower_mark_eV": -4.4, "upper_mark_eV": -1.5}, "Ga 4s": {"electrons_per_atom": 1.3, "centre_eV": -7.61, "lower_mark_eV": -9.8, "upper_mark_eV": -2.7}, "Ga 4p": {"electrons_per_atom": 2.7, "centre_eV": -4.24, "lower_mark_eV": -7.0, "upper_mark_eV": -1.4}}, "states_at_the_fermi_level_per_eV_per_atom": 0.29, "mean_states_per_eV_per_atom_in_ranges_from_the_fermi_level": {"−1.5 to 0 eV": 1.39, "−0.3 to 0 eV": 0.34, "0 to 0.3 eV": 0.37, "0 to 1.5 eV": 0.35}, "shares_at_the_fermi_level_percent": {"Ni 3d": 56, "Ga 4p": 18, "Cu 3d": 10, "Ga 4s": 3, "the rest": 13}, "states_at_the_fermi_level_per_eV_per_atom_of_its_element": {"Ni 3d": 0.37, "Cu 3d": 0.091, "Ga 4s": 0.034, "Ga 4p": 0.23}}, "ground_state": {"method": "r²SCAN", "program": "our DFT code", "energy_above_hull_meV_per_atom": 40, "magnetic_order": "none"}, "notes_on_the_results": {"notes": ["Within 1.5 eV of the Fermi level the density of states, per eV and atom and averaged over about 0.1 eV, is highest (2.36) at −1.20 eV. It stays above half of that from −2.38 to −0.58 eV, which reaches beyond those 1.5 eV. Within 1.5 eV of the Fermi level it is lowest (0.25) at the upper end of that range.", "The remaining notes are on the crystal's structure and ground state.", "The crystal's relaxation began in space group C2/m with 9 atoms in the primitive cell, and ended within 0.03 Å of the higher symmetry of space group P-3m1."]}, "run_times": {"this_property": ["Our DFT code, r²SCAN single point with density of states (9 atoms, 500 k-points, 3,249-point k-mesh for the density of states): 41 s on 16 vCPUs (AMD EPYC)."]}}